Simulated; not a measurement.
{"formula": "Cs2RuO4", "space_group": "Pnma", "property": "electronic permittivity and Born charges", "method": {"name": "HSE06 perturbation theory, with the ions held, on the structure from r²SCAN, in its magnetic order and averaged over that order's domains", "program": "dft", "known_error": "In our tests of HSE06 on 15 magnetic insulators, beside four in which it gave no value or didn't finish, the electronic permittivity was typically 6% from the measured one, and no crystal's mean error was much over 10%, except in two compounds of Eu, whose values were 20 and 51% too high, but no tested crystal had a moment on a 4d or 5d metal."}, "notes": ["The indices and the reflectance, at normal incidence, hold well below the gap and above the vibrations, and the polarisability is by Clausius and Mossotti's relation. A single permittivity is a mean over directions, and the single index and the reflectance follow from the mean electronic permittivity. The principal indices are listed lowest first, and the birefringence is their spread.", "Tensors have x along a and y in the plane of a and b, and a Born tensor is that of the atom at its site's listed position, with a row for each direction of the field. An element's sites are numbered in the structure's order.", "The structure's stability wasn't tested in HSE06.", "The remaining notes are on the crystal's structure and ground state.", "r²SCAN can choose the wrong magnetic order, or give one to a crystal that really has none."], "caution": "Some of these results are doubtful; see the notes after them.", "structure": {"cell": {"a": 8.529, "b": 6.462, "c": 11.503}, "sites": [["Cs", "4c", 0.0105, 0.25, 0.2033], ["Cs", "4c", 0.3351, 0.25, 0.914], ["Ru", "4c", 0.2749, 0.25, 0.5787], ["O", "4c", 0.2029, 0.25, 0.4334], ["O", "4c", 0.4815, 0.25, 0.5826], ["O", "8d", 0.1986, 0.0261, 0.6477]], "relaxed_in": "r²SCAN", "starting_structure": "a calculated one from the Materials Project"}, "values": {"electronic_permittivity": 2.88, "refractive_index": 1.7, "principal_refractive_indices": [1.685, 1.701, 1.705], "birefringence": 0.02, "reflectance_below_the_gap": 0.067, "electronic_polarisability_Å3_per_formula_unit": 14.6, "electronic_permittivity_tensor": [[2.89, 0, 0], [0, 2.91, 0], [0, 0, 2.84]], "born_charges_e": [{"site": "Cs1", "mean": 1.47, "tensor": [[1.38, 0, 0.01], [0, 1.46, 0], [-0.01, 0, 1.56]]}, {"site": "Cs2", "mean": 1.35, "tensor": [[1.52, 0, -0.05], [0, 1.35, 0], [0.02, 0, 1.19]]}, {"site": "Ru", "mean": 3.3, "tensor": [[3.38, 0, -0.07], [0, 3.39, 0], [0.06, 0, 3.15]]}, {"site": "O1", "mean": -1.54, "tensor": [[-1.16, 0, -0.45], [0, -1.04, 0], [-0.48, 0, -2.43]]}, {"site": "O2", "mean": -1.48, "tensor": [[-2.73, 0, 0.03], [0, -0.82, 0], [-0.02, 0, -0.89]]}, {"site": "O3", "mean": -1.55, "tensor": [[-1.19, -0.43, 0.29], [-0.53, -2.17, 0.65], [0.22, 0.63, -1.29]]}]}, "ground_state": {"method": "r²SCAN", "program": "dft", "energy_above_hull_meV_per_atom": 0, "magnetic_order": "antiferromagnetic"}, "notes_on_the_results": {"notes": ["Where the gap without exact exchange is narrow or closed, as it is here, HSE06's electronic permittivity can be far off.", "The remaining notes are on the crystal's structure and ground state.", "Without a U, the gap in r²SCAN of a compound with moments on an open d shell can be several times too narrow.", "The ground state leaves out spin–orbit coupling, which is strong on Ru, and can change or remove the moments, and with them the order and any gap."]}, "run_times": {"this_property": ["HSE06 single point (56 atoms, 8 k-points, spin-polarised): 3.1 min on 16 vCPUs (Intel Xeon).", "HSE06 DFPT permittivity and Born charges with their ground state (56 atoms, 8 k-points, further k-points of its own for the field's response, spin-polarised): 33 min on 32 vCPUs (AMD EPYC).", "Together these used 18 vCPU-hours."]}}